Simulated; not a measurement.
{"formula": "LuRu3O9", "space_group": "P2_1/m", "property": "surface energy and band edges", "of": {"face": "(0 0 1)", "termination": "half a plane of Ru, with O at 0.12 Å beneath it as cut"}, "method": {"name": "r²SCAN on a slab, with HSE06 for the band edges that are marked so", "program": "dft", "known_error": "Magnets with a gap are untested, and on ten faces of other crystals ionisation energies were on average 0.8 eV too low in r²SCAN and 0.4 eV off in HSE06, and up to 1.7 and 1.1 too low."}, "notes": ["The slab was started in the crystal's magnetic order, and no other was tried at the face.", "The band edges are the crystal's own, and leave out the face's states in the gap.", "The moments are sizes, for each element's outermost atoms, however deep those lie. Each is within a sphere whose radius is about 0.4 of its atom's shortest bond, so a change in that bond at the face changes the value by that alone.", "The cut leaves half of one plane on each side, and a face that ends in a whole plane can have very different values.", "The cut breaks 16.3 Ru–O (1.89 to 1.97 Å) bonds per nm², for the two new faces together.", "The slab's atoms weren't shaken in DFT, so any distortion that orders the orbitals at the face may have been missed. In our tests with a U on six faces whose ions have a choice of orbitals, shaking lowered two surface energies, by 12 and 23%.", "The slab is bare and stoichiometric. A learned potential (PET-OMat) chose its cut and starting positions, from which r²SCAN relaxed it, with its middle held. A reconstruction may have been missed.", "The remaining notes are on the crystal's structure and ground state.", "r²SCAN can choose the wrong magnetic order, or give one to a crystal that really has none."], "caution": "Some of these results are doubtful; see the notes after them.", "structure": {"cell": {"a": 5.101, "b": 7.23, "c": 7.981, "beta": 94.18}, "sites": [["Lu", "2e", 0.0343, 0.25, 0.4319], ["Ru", "2a", 0, 0, 0], ["Ru", "4f", 0.4633, 0.0045, 0.6939], ["O", "2e", 0.11, 0.25, 0.9848], ["O", "2e", 0.3237, 0.25, 0.6601], ["O", "2e", 0.4065, 0.25, 0.305], ["O", "4f", 0.1467, 0.5676, 0.7864], ["O", "4f", 0.2552, 0.5437, 0.4694], ["O", "4f", 0.3222, 0.5603, 0.1203]], "relaxed_in": "r²SCAN", "starting_structure": "a guess, made by putting other elements into another crystal's structure, and relaxing or resizing it with learned potentials", "slab": {"atoms": 104, "thickness_A": 31.8, "surface_cell": {"a": 5.1, "b": 7.23, "gamma": 90.0}}}, "values": {"surface_energy_J_per_m2": 1.11, "ionisation_energy_eV": 6.88, "electron_affinity_eV": 6.49, "ionisation_energy_hse06_eV": 7.72, "electron_affinity_hse06_eV": 6.28, "gap_at_face_eV": 0.17, "filled_surface_states_above_valence_top_eV": 0.23, "tensile_surface_stress_averaged_over_directions_N_per_m": 0.8, "outer_atoms_move_out_from_slab_middle_A": {"Ru": -1.11}, "moment_within_spheres_of_topmost_atoms_μB": {"Ru": 0.19}, "their_moment_within_spheres_in_the_crystal_μB": {"Ru": 0.98}}, "ground_state": {"method": "r²SCAN", "program": "dft", "energy_above_hull_meV_per_atom": 0, "magnetic_order": "antiferromagnetic"}, "notes_on_the_results": {"notes": ["Relaxing forms new Ru–O bonds of 2.05 Å in place of severed ones.", "It moves Ru atoms by up to 1.7 Å, so the values are of a face that has rearranged, and may no longer end as it was cut.", "Another cut of this face gives 1.16 J/m², as the mean of its two sides.", "The remaining notes are on the crystal's structure and ground state.", "Without a U, the gap in r²SCAN of a compound with moments on an open d shell can be several times too narrow.", "The ground state leaves out spin–orbit coupling, which is strong on Ru, and can change or remove the moments, and with them the order and any gap."]}, "run_times": {"this_property": ["The learned potential PET-OMat, first guess at the structure, which DFT may not use (52 atoms): 11 s on 4 vCPUs (AMD EPYC).", "The learned potential PET-OMat, screening and relaxations of candidate slabs, 6 runs: from 9 s (at most 96 atoms) to 14 min (at most 200 atoms, 11 faces) on 16 vCPUs, summing to 28 min.", "r²SCAN single point, 20 runs (spin-polarised): from 20 s (52 atoms, 60 k-points) to 17 min (156 atoms, 12 k-points, cell with vacuum) on 16 vCPUs, summing to 87 min.", "r²SCAN single point, 5 runs (spin-polarised, cell with vacuum): from 14 min to 35 min (both of those: 156 atoms, 44 k-points) on 32 vCPUs (Intel Xeon), summing to 2.0 h.", "r²SCAN relaxation in a fixed cell, 9 runs (spin-polarised, cell with vacuum): from 4.3 min (104 atoms, 20 k-points, 6 steps) to 13 min (156 atoms, 10 k-points, 6 steps) on 16 vCPUs, summing to 68 min.", "r²SCAN relaxation in a fixed cell, 3 runs (spin-polarised, cell with vacuum): from 9.0 min (208 atoms, 8 k-points, 5 steps) to 32 min (156 atoms, 24 k-points, 7 steps) on 32 vCPUs (Intel Xeon), summing to 54 min.", "HSE06 single point with band energies (52 atoms, 18 k-points, bands at 7 k-points, spin-polarised): 2.0 min on 32 vCPUs (AMD EPYC).", "r²SCAN single point with band energies, 5 runs (spin-polarised): from 8 s (52 atoms, 18 k-points, bands at 1 k-point) to 31 min (208 atoms, 8 k-points, bands at 14 k-points, cell with vacuum) on 16 vCPUs, summing to 58 min.", "r²SCAN single point with band energies (156 atoms, 44 k-points, bands at 22 k-points, spin-polarised, cell with vacuum): 28 min on 32 vCPUs (Intel Xeon).", "HSE06 single point, 2 runs (52 atoms, 12 k-points, spin-polarised, cell with vacuum): 9.0 to 9.9 min each on 16 vCPUs (Intel Xeon).", "HSE06 single point, 2 runs (104 atoms, 8 k-points, spin-polarised, cell with vacuum): 17 to 23 min each on 32 vCPUs (Intel Xeon).", "Together these used 198 vCPU-hours.", "These runs were for 5 cuts of its faces together."]}}